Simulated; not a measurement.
{"formula": "BaAu2GeSe2S2", "space_group": "C2", "property": "dielectric response", "method": {"name": "r²SCAN perturbation theory for the field, and r²SCAN+rVV10 finite displacements for the vibrations, at 0 K", "program": "dft", "known_error": "In our tests against measurements, in r²SCAN, electronic permittivities over 5, in transition metals' compounds, were typically 16% too high (12 crystals), and static ones under 20 in those compounds were 13% off (10, mostly measured at room temperature)."}, "notes": ["In our tests on crystals that have gaps under 1.5 eV and no Pb or Bi, the electronic permittivity was up to 40% off.", "The indices and the reflectance, at normal incidence, hold well below the gap and above the vibrations, and the polarisability is by Clausius and Mossotti's relation. A single permittivity is a mean over directions, and the single index and the reflectance follow from the mean electronic permittivity. The principal indices are listed lowest first, and the birefringence is their spread.", "Tensors have x along a and y in the plane of a and b, and a Born tensor is that of the atom at its site's listed position, with a row for each direction of the field.", "The listed frequencies are harmonic, at Γ and transverse, with each degenerate set given once. Stability away from Γ wasn't calculated.", "The static permittivity is for a cell that keeps its shape, so it leaves out any part from a piezoelectric strain.", "The values leave out spin–orbit coupling."], "caution": "Some of these results are doubtful; see the notes after them.", "values": {"static_permittivity": 12.2, "electronic_permittivity": 6.81, "ionic_permittivity": 5.36, "refractive_index": 2.61, "principal_refractive_indices": [2.466, 2.574, 2.779], "birefringence": 0.313, "reflectance_below_the_gap": 0.199, "electronic_polarisability_Å3_per_formula_unit": 32.8, "static_permittivity_tensor": [[11.6, 0, -2.1], [0, 13.6, 0], [-2.1, 0, 11.3]], "electronic_permittivity_tensor": [[6.7, 0, -0.79], [0, 6.63, 0], [-0.79, 0, 7.1]], "born_charges_e": [{"site": "Ba", "mean": 2.91, "tensor": [[2.95, 0, 0.53], [0, 3.08, 0], [0.55, 0, 2.69]]}, {"site": "Au", "mean": 0.42, "tensor": [[0.15, -0.14, -0.33], [-0.19, 0.59, 0.2], [-0.34, 0.11, 0.52]]}, {"site": "Ge", "mean": 2.65, "tensor": [[2.98, 0, -0.33], [0, 1.76, 0], [-0.29, 0, 3.22]]}, {"site": "Se", "mean": -1.5, "tensor": [[-1.5, -0.31, -0.12], [-0.11, -1.45, 0.06], [0.27, 0.33, -1.54]]}, {"site": "S", "mean": -1.7, "tensor": [[-1.62, -0.14, 0.35], [0.07, -1.56, 0.31], [-0.06, 0.56, -1.93]]}], "infrared_active_frequencies_cm-1": [32, 37, 51, 63, 70, 78, 84, 102, 118, 119, 145, 168, 179, 203, 206, 235, 272, 314, 320, 354, 361], "permittivity_that_each_adds": [1.23, 1.44, 0.04, 0.29, 0.14, 0.33, 0.0, 0.2, 0.2, 0.31, 0.05, 0.03, 0.38, 0.05, 0.03, 0.02, 0.24, 0.05, 0.09, 0.05, 0.2], "other_optical_frequencies_cm-1": [], "highest_polar_longitudinal_frequency_cm-1": 378}, "structure": {"cell": {"a": 10.296, "b": 7.807, "c": 6.536, "beta": 127.5}, "sites": [["Ba", "2a", 0, 0, 0], ["Au", "4c", 0.1781, 0.4825, 0.16], ["Ge", "2b", 0, 0.487, 0.5], ["Se", "4c", 0.1684, 0.6654, 0.4557], ["S", "4c", 0.1619, 0.3191, 0.8477]], "relaxed_in": "r²SCAN+rVV10", "starting_structure": "a calculated one from the Open Quantum Materials Database"}, "ground_state": {"method": "r²SCAN+rVV10", "program": "dft", "energy_above_hull_meV_per_atom": 29, "magnetic_order": "none"}, "notes_on_the_results": {"notes": ["The least direct gap is only 0.94 eV in r²SCAN+rVV10, whose gaps are usually too narrow, so the electronic permittivity and the figures that grow with it may be too large. In our tests r²SCAN's ε∞ was 7% above measurement in GaAs, but 29% in Cu₂O, whose band edge has d states.", "Of the 5.36 that the ions add to the mean permittivity, 1.44 comes from the vibration at 37 cm⁻¹ (kinetic energy 54% Ba, 26% Au and 15% Se) and 1.23 from that at 32 cm⁻¹ (52% Ba, 23% Au and 17% Se). The polar vibrations' mean frequency, weighted by what each adds and taken over inverse squares, is 46 cm⁻¹.", "The lowest optical vibration's kinetic energy is 52% Ba, 23% Au and 17% Se, and the highest one's 69% S and 30% Ge.", "The remaining notes are on the crystal's structure and ground state.", "At its size, the gap in r²SCAN+rVV10 is typically 20 to 40% too narrow, by our tests, and can be under half the real one."]}, "run_times": {"this_property": ["r²SCAN+rVV10 finite-difference Γ-point phonons with their ground state (8 atoms, 108 k-points): 2.0 min on 16 vCPUs (AMD EPYC).", "r²SCAN DFPT permittivity and Born charges with their ground state (8 atoms, 108 k-points, further k-points of its own for the field's response): 46 s on 16 vCPUs (AMD EPYC).", "Together these used 44 vCPU-minutes."]}}